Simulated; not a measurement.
{"property": "XPS core-level shifts at a defect", "host": "monoclinic HfO₂", "formula": "HfO2", "space_group": "P2_1/c", "defect": "Ca on a site of Hf next to S on a site of O", "symbol": "Ca_Hf–S_O(+2)", "charge": 2, "series": ["Core-level shifts of S in monoclinic HfO₂", "Core-level shifts of Ca in monoclinic HfO₂", "Core-level shifts of the host's atoms around a guest on a site of Hf next to S on a site of O in monoclinic HfO₂"], "method": "Every value is calculated by DFT, and not measured, in the plane-wave PAW program VASP 6.6.1. The cell has 144 sites, on a lattice from r²SCAN in our DFT code, with one mean-value k-point, a cutoff of 410 eV and the PAW files Ca_sv, Hf_sv_GW, O and S_GW. The start is the lowest state of this charge in an earlier search of many sites, shapes and spins, in r²SCAN and HSE06. Its relaxation is in the meta-GGA r²SCAN, as a closed shell. That state's bonds, charges and core levels are used to choose at most three atoms, within 5.5 Å of the defect. On that structure, r²SCAN, the screened hybrid HSE06 and the GGA PBEsol give each one's binding energy as the difference of two total energies (ΔSCF), without and with a whole core hole. Its electron leaves the cell, the valence electrons relax, and the atoms and the other core electrons are held. The hole has no spin, and there is no spin–orbit coupling. Such an energy holds a constant of the PAW file, so only its shift is given, from a reference in the same supercell. Our own code aligns each cell with the perfect one by its far atoms' core levels, and takes out the potential of a charged defect's images, as Kumagai and Oba's point charges (Phys. Rev. B 89, 195205) in the crystal's calculated static permittivity. Bader charges are from critic2, with the smooth valence density summed in the whole density's basins, so they can differ from all-electron ones. The warm-ups start from neutral atoms' density, which in a charged cell draws a harmless warning from VASP's mixer (BRMIX).", "definitions": "A positive shift is to a higher binding energy. It's that between two peaks of one sample, with one Fermi level, in the limit of few defects. A defect that moves the Fermi level also moves all the peaks together, which isn't counted. A charged defect's own potential is counted, with no screening by free carriers or by a nearby defect of the other sign. The initial-state part is from the Kohn–Sham core level in the ground state, and the screening part is the rest, which is negative where the electrons screen the hole better than at the reference. The final state is the one that an SCF with a closed shell reached, and there are no satellites, widths or intensities. Few atoms lie beside a dilute defect, so a shift doesn't show that its peak could be seen. A small v is a vacancy.", "lab_check": "This method missed its lab check, whose mark was a mean miss of 25%. On 36 shifts of a host's atom with one or two known bonds changed, r²SCAN's mean miss was 0.63 eV, or 56% of the measured shifts' mean size (59% in HSE06 and 52% in PBEsol). Of the 34 that were measured at 0.3 eV or more, it gave 33 the right sign and 1 almost no shift, but it gave the smaller shift of Si–H in silicon the wrong sign. All are lines of O, C, Si, Ge or As, so no metal's line was checked, and none was measured at a lone defect in a bulk crystal. They are of the same bond at a surface, at an interface or in a film, where its strain, screening and charge differ. Our shift was too large in 13 of the 14 where our defect was charged (mostly O–H), and too small in 15 of the 22 where it was neutral. On 6 shifts between two forms of a guest, mostly in heavily doped or implanted samples, r²SCAN's mean miss was 2.55 eV (89%), with every sign right. Most of that miss is from two shifts in SiO₂ between forms of opposite charge, which it made about 2.5 times too large.", "known_error": "In our tests in r²SCAN, a cell about twice as large moved 35 shifts at 16 charged defects by a mean 0.02 eV (1.5% of their mean size) and at most 0.08, and 12 shifts at 6 neutral ones by a mean 0.04 eV (6%) and at most 0.15, at a deep defect in silicon. A cutoff of 600 eV with harder PAW files for the light elements moved 20 shifts by a mean 0.01 eV (0.7%). Like atoms' core levels in the perfect cells differ by up to 0.04 eV, and mostly by under 0.01, so a shift of under 0.1 eV means little. Searching 61 defects again, with three times the random moves, found a lower state at 7 of their 183 stable charges (4%).", "notes": ["In our tests on a few gas molecules, the frozen core of this PAW file for S made S 2p shifts about 6% larger than all-electron ΔSCF's in PySCF."], "lines": [{"line": "S 2p", "atom": "S1", "which": "the defect's own S", "neighbours_in_r²SCAN": "2 O at 1.65 to 1.67 Å, 4 Hf at 2.46 to 3.24 Å and 1 Ca at 2.82 Å", "Bader_charge_in_r²SCAN_e": 1.04, "against": "the line of S_O(0) in the same crystal", "shift_eV": {"r²SCAN": 5.01, "HSE06": 5.25, "PBEsol": 4.72}, "agreement_between_methods": "The three methods agree on the sign. They span 0.53 eV, or 11% of their mean size.", "parts_in_r²SCAN_eV": {"initial_state": 4.8, "screening": 0.21}, "alignment_and_images_included_in_r²SCAN_eV": 0.32, "reference_sites_in_r²SCAN": [{"neighbours": "5 Hf at 2.37 to 3.18 Å and 8 O at 2.68 to 3.00 Å", "Bader_charge_e": -1.11}]}, {"line": "Ca 2p", "atom": "Ca2", "which": "the defect's own Ca", "neighbours_in_r²SCAN": "6 O at 2.13 to 2.34 Å and 1 S at 2.82 Å", "Bader_charge_in_r²SCAN_e": 1.56, "against": "the line of Ca_Hf(-2) in the same crystal", "shift_eV": {"r²SCAN": 1.79, "HSE06": 1.88, "PBEsol": 1.7}, "agreement_between_methods": "The three methods agree on the sign. They span 0.18 eV, or 10% of their mean size.", "parts_in_r²SCAN_eV": {"initial_state": 1.85, "screening": -0.06}, "alignment_and_images_included_in_r²SCAN_eV": 0.83, "reference_sites_in_r²SCAN": [{"neighbours": "7 O at 2.20 to 2.40 Å", "Bader_charge_e": 1.56}]}, {"line": "O 1s", "atom": "O3", "which": "the O whose bonds the defect changes most, or one of several such, which is on or near a site of its own, 1.6 Å from the nearest part of the defect", "neighbours_in_r²SCAN": "1 S at 1.65 Å, 2 Hf at 2.09 to 2.48 Å and 1 Ca at 2.32 Å", "Bader_charge_in_r²SCAN_e": -1.28, "against": "the line of O on the same kind of site in the perfect crystal", "shift_eV": {"r²SCAN": 2.47, "HSE06": 2.54, "PBEsol": 2.33}, "shift_from_the_mean_line_of_all_its_sites_eV": {"r²SCAN": 2.23, "HSE06": 2.28, "PBEsol": 2.09}, "agreement_between_methods": "The three methods agree on the sign. They span 0.21 eV, or 9% of their mean size.", "parts_in_r²SCAN_eV": {"initial_state": 2.51, "screening": -0.04}, "alignment_and_images_included_in_r²SCAN_eV": 0.4, "reference_sites_in_r²SCAN": [{"share": 0.5, "neighbours": "4 Hf at 2.14 to 2.25 Å", "Bader_charge_e": -1.35, "shift_from_the_mean_eV": 0.24}, {"is_this_atom's": true, "share": 0.5, "neighbours": "3 Hf at 2.04 to 2.14 Å", "Bader_charge_e": -1.29, "shift_from_the_mean_eV": -0.24}]}], "structure_in_r²SCAN": {"shape": "One S lies between the sites, with 2 O at 1.65 to 1.67 Å, 4 Hf at 2.46 to 3.24 Å and 1 Ca at 2.82 Å. One Ca lies on a 7-fold site of Hf, with 6 O at 2.13 to 2.34 Å and 1 S at 2.82 Å. A 3-fold site of O is empty, 3.26 Å from the S and 2.13 Å from the Ca. Those two atoms are 2.82 Å apart. The empty site of O is of kind 2 of 2, which has 3 Hf at 2.04 to 2.14 Å in the perfect crystal.", "largest_force_eV_per_Å": 0.04, "triplet_above_the_closed_shell_at_this_structure_and_k_point_eV": 3.8, "nearest_and_most_shifted_atoms": {"columns": "atom, x, y and z (Å from the defect's middle), Bader charge (e), and initial-state shift (eV; Ca 2p, Hf 4f, O 1s and S 2p) from its own site in the perfect crystal, or for one of the defect's own atoms from its reference", "rows": ["S1 0.279 -1.797 0.569 +1.04 +4.80", "Ca2 -1.087 0.448 -0.460 +1.56 +1.85", "O3 0.081 -0.367 1.368 -1.28 +2.51", "O4 0.360 -1.226 -0.994 -1.25 +2.37", "O5 -1.710 1.883 -1.911 -1.33 -0.06", "O6 -2.109 1.927 0.857 -1.34 +0.01", "Hf7 2.106 3.057 -0.912 +2.60 +0.62", "O8 -2.076 -0.836 -2.080 -1.35 -0.01", "O9 2.892 1.873 0.709 -1.36 +1.09", "O10 0.309 -3.006 2.528 -1.26 +0.66", "O11 0.854 -3.921 -0.184 -1.26 +0.51", "O12 -2.564 -0.919 0.726 -1.35 +0.05", "Hf13 1.766 0.722 1.958 +2.58 +0.57", "O14 1.125 2.011 -2.446 -1.32 +0.68", "Hf15 2.205 -2.367 -0.855 +2.58 +0.41", "Hf16 -1.550 -1.988 2.300 +2.59 +0.46", "O17 0.392 2.132 2.390 -1.31 +0.69", "O18 2.239 -0.771 3.240 -1.33 +0.66", "O19 2.748 1.761 3.448 -1.34 +0.70", "O20 3.072 4.417 -2.031 -1.32 +0.85"]}, "references": {"Ca_Hf(-2)": "One Ca lies on a 7-fold site of Hf, with 7 O at 2.20 to 2.40 Å.", "S_O(0)": "One S lies 0.70 Å from a 3-fold site of O, with 4 Hf at 2.37 to 3.05 Å and 8 O at 2.68 to 3.00 Å. The site of O that holds S is of kind 2 of 2, which has 3 Hf at 2.04 to 2.14 Å in the perfect crystal."}, "primitive_cell_Å": ["5.1136 0.0000 -0.0068", "0.0000 5.1816 0.0000", "-0.8647 0.0000 5.2237"], "supercell_matrix": [[-1, 2, -1], [1, 2, 1], [2, -1, -1]], "nearest_image_Å": 12.4}, "run_times": ["r²SCAN relaxation in VASP, with core levels and a triplet's single point, 3 runs (144 atoms): 564 to 1,589 s each on 16 vCPUs (AMD EPYC, Intel Xeon).", "r²SCAN relaxation of the perfect cell in VASP, with core levels and Bader charges (144 atoms): 341 s on 16 vCPUs (AMD EPYC).", "r²SCAN single point in VASP, and its Bader charges in critic2, 4 runs (144 atoms): 248 to 348 s each on 16 vCPUs (AMD EPYC, Intel Xeon).", "r²SCAN single points without a core hole and with each, in VASP, from a semilocal warm-up, 4 runs (144 atoms): 305 to 1,158 s each on 16 vCPUs (AMD EPYC, Intel Xeon).", "HSE06 single point without a core hole, in VASP, from a semilocal warm-up, 4 runs (144 atoms): 1,096 to 2,294 s each on 16 vCPUs (AMD EPYC, Intel Xeon).", "HSE06 single point with a core hole, in VASP, from a semilocal warm-up, 7 runs (144 atoms): 1,126 to 2,047 s each on 16 vCPUs (AMD EPYC, Intel Xeon).", "PBEsol single points without a core hole and with each, in VASP, from a semilocal warm-up, 4 runs (144 atoms): 185 to 549 s each on 16 vCPUs (AMD EPYC, Intel Xeon).", "PBEsol single point without a core hole, in VASP, from a semilocal warm-up (144 atoms): 222 s on 16 vCPUs (AMD EPYC)."]}